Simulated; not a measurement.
{"film": "TiSi2", "face": "C49-TiSi₂(021)", "precursor": "Ti(CH3)2Cp2", "co_reactants": ["Si2Cl6", "H2"], "abbreviations": {"CpH": "cyclopentadiene, C5H6", "Cp": "cyclopentadienyl, C5H5"}, "about": "A calculated cycle of thermal atomic layer deposition (ALD), in growth on one face of the film itself, so it says nothing of nucleation on another material. Its values are calculated, and use a measurement only where they say so. The precursor and the process may never have been tried, and volatility wasn't calculated. * marks an adsorbed species, (g) a gas and (s) a solid. Formulas show which atoms are joined, and no multiple bonds.", "caveat": "In rev-vdW-DF2's tests of this slab with Cl, CO and an adatom, a finer k-mesh than the energies' moved an energy of adsorption by up to 0.010 eV (0.7%), a wider cell (where the site was the same) by 0.01 eV (0.8%), and more held layers by 0.04 eV (3.3%), where the percentages are of those energies' mean size. By rev-vdW-DF2's static energies this ending would take up more Si even at the film's Si-poor limit, so a lone fragment here binds to a face that would probably be partly covered. The solid TiSi2 of a cycle's reactions is the usual form, against which this one's static energy is -0.015 eV an atom in rev-vdW-DF2. The film is taken to be this form of the crystal, though it may grow in another, or be amorphous.", "series": ["Thermal ALD on C49-TiSi₂(021) with Si2Cl6 and then H2, in which the metal's precursor changes", "Thermal ALD on C49-TiSi₂(021) from Ti(CH3)2Cp2, in which the co-reactant changes", "Thermal ALD from Ti(CH3)2Cp2 and Si2Cl6 and then H2, in which the film or its face changes"], "conditions": "Ti(CH3)2Cp2 at 10 Pa for 2 s, then Si2Cl6 at 100 Pa for 10 s, then H2 at 100 Pa for 10 s, each followed by 5 s in vacuum.", "method": {"slab": "The slab was cut from the crystal at rev-vdW-DF2's lattice (a = 3.537, b = 13.585, c = 3.572 Å), and is 8.6 Å thick, with its lowest 56% of atoms held and Si outermost. In rev-vdW-DF2 it had the lowest surface energy, by only 0.1%, of 34 endings of 9 low-index faces that aren't polar, each in its smallest cell, at chemical potentials midway between those of the film's equilibria with its two neighbouring solids.", "dft": "Plane-wave PAW DFT in our DFT code. Each adsorbed fragment and each step was calculated alone on a slab about 11 to 14 Å wide. Learned potentials proposed poses and paths, and rev-vdW-DF2 gave the structures and the adsorbates' harmonic vibrations. r²SCAN+rVV10, optB88-vdW and RPBE are single points on those. optB88-vdW is close kin to rev-vdW-DF2, so their agreement shows little. RPBE has no dispersion, and can leave a molecule unbound on those structures, which acts as a false barrier to its landing, so its kinetics means little for bulky precursors.", "network": "The steps were listed by rule: the loss of each ligand, the scissions of small fragments, chosen transfers of H and of ligands, and the ways to volatile products. A step outside that list may be faster. A metal complex or silane that any of our cycles doses is taken only in the pose in which it lands, even where a step makes it on the face. Some have a form that is lower by 0.2 to about 2 eV, so such a step can be far too slow. A larger ligand breaks down only by the one or two routes that a rough search with the learned potential PET-MAD found easiest, and takes H in one order. That choice matters: for one Ru precursor, adding other cycles' carbon fragments cut the growth 7 to 600 times, and the precursor's own deposition thousands of times.", "rates": "Harmonic transition-state theory, on the adsorbates' own modes less a saddle's lowest, with those under 50 cm⁻¹ raised to that, and ideal gases with their full entropy. There's no tunnelling, and equivalent paths count once. Diffusion and a molecule's landing in its adsorbed state are assumed to have no barrier. An atom joins or leaves a solid, with no barrier, as a bare adatom. On a flat face a lone one usually lies well above the solid, so the last ligand may leave more easily at a real step or island. A metal atom can also do so with one of the face's O, as at a kink, and in a further run with one halogen. Either can give etching, which may or may not be real. Where DFT's layers of a compound film's own elements, or of Al or Zn, gather into islands, atoms also pass straight between those and the solids, which can speed etching as well as growth, though a step's values are a lone adatom's. Other atoms first have to leave theirs.", "simulation": "Our own mean-field rate equations, with 15 sites a nm² and nothing fitted to measurements, ran from the clean face for up to 100 cycles. Residues can go on building up for thousands, so even a growth that isn't marked as still changing may later fall, or stop. By-products never return, one with a metal, Si or B but no C or H leaves no faster than its vapour pressure in that functional allows (where it isn't also a reactant, and the calculated solids and 100 Pa of O2 can make it up; RPBE's is often many powers of ten above the others', and can give false etching), and the face keeps its structure. In a cycle, residues stay on top and block the face, and a solid that their chemical potentials favour is only noted. The precursor was also run by itself, on the steps that all its cycles on this face share, and once more with its metal's carbides, nitrides, oxides and phosphides free to grow and one atomic layer of the film within reach. Any carbon of its own can also become graphite, with no barrier, in a third such run, and in no other. In those three its own O, and its N except on a nitride, are crowded as its other fragments are. No other solid has a surface of its own, so the model can miss the growth of an oxide that ends a real window. The cycles ended sooner only where they repeated exactly, or were very slow to integrate. Any others are marked as still changing if their deposit varied by over 5% plus 0.005 atoms a nm² in the last 30, unless they swing. A swing's mean can depend on the time steps. The metal and each calculated compound of the film's two elements can grow, with no barrier to nucleation or to mixing, though a bare metal atom reaches a compound only through its pure solid, and one atomic layer of the earlier film can react in each cycle, or in the whole of a reactant's run by itself. Many windows rest on that depth. Si or B that nothing takes up stays adsorbed, so its dose limits itself by assumption. Bare foreign adatoms that are under 1e-20 a site name no solid, unless the face also holds islands of them, or bare carbon chains.", "crowding": "A fragment's binding weakens as in DFT's layers of it, or of one with the same two or more atoms other than H, and steeply beyond the densest, which a small cell can make too sharp for a large ligand. Any other, and NH3, is raised by the layer's spreading pressure times its van der Waals footprint, and if it's volatile by at most its binding. Any attraction in DFT's layers is left out, unless single atoms gather into islands. A gas with a calculated vapour pressure counts as volatile above 1e-4 Pa, a sharp switch that can itself start or stop the growth. Only this cycle's own layers lend their curves, so another cycle on this face may crowd the same fragment differently. A molecule that may lie on top of the layer takes almost no room, so one that evaporates slowly can pile up past a layer. A metal complex's saddle is raised as its reactants are, and any other by the mean of its two sides. There are no hydrogen bonds between unlike species, so NH3 and H2O are hindered too much. In 5678 of our rev-vdW-DF2 calculations of a fragment or a saddle in a layer of another, made after this rule was chosen, the mean rise was 0.52 eV, and 0.80 eV by this rule, whose mean error was 0.50 eV (77% of the rises' mean size). 40% of those layers were of O, CO, Cl or F, and 75% on pure metals. A full layer can jam, since a step's products need their whole size in it, which can give a false lack of growth. Growth can be very sensitive to those sizes: making one residue 7% smaller cut one cycle's a hundredfold, and giving fragments that differ only in H their own sizes, in place of one, moved some onsets by over 200 K, in several functionals alike. The model also assumes that H crowds only H, that bare metal atoms crowd only each other, that a co-reactant's own O, N, halogen, Si, B, Al or Zn species crowd only each other (but for O beside a halide or oxide precursor), and that all the rest crowd each other. In DFT's layers those groups do crowd each other. The assumption stands in for a real layer's defects and for reactions on top of it, so the groups' amounts can add up to more than a real face holds. One further run has a single group. Where a layer was calculated in two cells, and its lone fragment binds more strongly in the wider one than in the narrower, that gain is left out, as is any smaller repulsion."}, "checks_against_measurements": ["This model missed our pass mark against published processes (70% of each outcome right, and temperatures within 50 K, better than guessing their median and 75% in order). So did an earlier version, whose cases guided its changes. It ran at its own doses, on flat faces, and is fitted to no case, but wasn't built blind to any. Growth counted, self-limited or not, at any temperature that the paper tried, unless one foreign solid stayed favoured. The figures are rev-vdW-DF2's. Its new cases are too few for a pass. Of 6 processes that grew the metal, it grew it in 3, but all of those are just old cases with one more dose. In 6 that grew an oxide or a nitride, it grew no metal, but nothing else either. For 7 precursors, its temperatures of decomposition were a mean 219 K from the published ones (42% of the absolute temperature; +162 K with its sign), or 120 K (23%; +40 K) if their carbon can become graphite, against 85 K for guessing their median. Many of the published ones are only upper bounds, and one is disputed. On the old cases, which are no test of the changes, it grew the metal in 19 of the 24 that did (RPBE in 4, and rev-vdW-DF2 in 2 if every adsorbate crowds every other), and wrongly in 3 of the 11 that didn't. It was off by 78 K (16%; +58 K) in 18 lowest reported temperatures of growth, against 47 K for guessing, and by 267 K (50%; +255 K) in 8 of decomposition, or 126 K (24%; +37 K) with graphite, against 86 K. Temperatures outside 50 to 650 °C count as those ends, and without graphite 9 of the 15 precursors didn't decompose below 650 °C. Most of the processes that grew the metal burn the ligands of Ru, Rh or Ir, and none confirms the model's growth from a chloride, or of a silicide or an aluminide.", "The model also missed our pass mark on published processes for Co, Cu, Ni, Pt, W and four nitrides, with no silicide or aluminide among them. They were listed beforehand, but the model was then changed after runs on closely related cycles, and a few weren't calculated. In rev-vdW-DF2 it grew the metal in 13 of 15 that did (7 if every adsorbate crowds every other, and 4 in RPBE), though two of those were only a Cu precursor's own decomposition. The count stayed at 13 until more of nitrogen's steps were added, which made it 14, but that came after these results had been seen, so the gain is no test. It grew the metal in just 2 of 12 more that had been set aside as poorer tests. It grew a conducting nitride in 2 of 10 that did, and only from 450 °C. Of 28 that gave an oxide, another nitride or nothing, it wrongly grew the conductor in 11 (4 with that crowding), and nothing in 14. With O₂ or O₃ as the only co-reactant, all 12 processes of Co, Cu, Ni and W really gave oxides, but it gave the metal in 7. It was off by a mean 122 K (23% of the absolute temperature; +89 K with its sign) in 11 lowest reported temperatures of growth, most of all on the nitrides, against 79 K for guessing their median. In 11 temperatures of decomposition, many only bounds and none on Cu or Ni, it was off by 264 K (51%; +264 K), or 135 K (26%; +84 K) with graphite, against 66 K. Those figures count as 650 °C the 2 that didn't grow below that, and the 7 that didn't decompose (1 with graphite).", "Against the tabulated enthalpies of 26 whole reactions of 12 precursors (halides, carbonyls and RuO₄), for each molecule of precursor, the mean absolute error was 1.57 eV (47% of the mean size) in rev-vdW-DF2, 1.59 (47%) in r²SCAN+rVV10, 1.94 (57%) in optB88-vdW and 1.76 (52%) in RPBE. Every one was too far uphill in every method, so the methods' spread doesn't show this error. VASP repeated three of them in all but RPBE, and was a further 0.05 to 0.36 eV uphill (2% to 13% of the error). In rev-vdW-DF2, 93 differences between them of over 0.3 eV (5.1 on average) were 15% off, and 95% had the right sign. So rev-vdW-DF2 missed our pass mark (0.5 eV and 15%). For 3 that burn two precursors' ligands, the mean absolute error was 5.53 eV (8.9% of the mean size) in rev-vdW-DF2, 4.46 (7.1%) in r²SCAN+rVV10, 5.67 (9.1%) in optB88-vdW and 4.88 (7.8%) in RPBE. So rev-vdW-DF2 missed our pass mark (the same).", "Against 15 barriers of small molecules on Ru, Rh, Ir and NiAl, derived from measurements (three are those of functionals that match molecular beams, one of them RPBE), the mean absolute error was 0.41 eV (46% of the mean size) in rev-vdW-DF2, 0.50 (55%) in r²SCAN+rVV10, 0.35 (39%) in optB88-vdW and 0.16 (18%) in RPBE. On average rev-vdW-DF2 put the 7 from the gas 0.56 eV (77%) too low, the 5 splittings on the surface 0.29 eV (31%) too low and the 3 recombinations 0.28 eV (22%) too high. In rev-vdW-DF2, 29 differences between them of over 0.2 eV (0.87 on average) were 58% off, and 86% had the right sign. So rev-vdW-DF2 missed our pass mark (0.2 eV and 25%, with differences under 50% off and 85% right in sign). RPBE met it. Trends between faces are barely tested. No measured case had a halogen, a precursor or a large ligand, or was on Mo or a silicide.", "Against 9 binding energies of H, O and small molecules on Ru, Rh and Ir, derived from measurements, the mean absolute error was 0.33 eV (29% of the mean size) in rev-vdW-DF2, 0.49 (43%) in r²SCAN+rVV10, 0.33 (29%) in optB88-vdW and 0.29 (25%) in RPBE. In rev-vdW-DF2, all of them were too strong. RPBE's error is mostly that of NH₃ and two alkanes, which it binds too weakly or not at all. In rev-vdW-DF2, 7 differences between them of over 0.2 eV (0.61 on average) were 25% off, and 100% had the right sign. So rev-vdW-DF2 missed our pass mark (0.2 eV and 25%, with differences under 50% off and 85% right in sign). Trends between faces are barely tested. No measured case had a halogen, a precursor or a large ligand, or was on Mo or a compound."], "this_network": {"fragments": 106, "steps": {"with a saddle": 143, "with no saddle on their lowest proposed path": 3, "with an estimated top": 4, "dropped, since a fragment of theirs falls apart by itself": 1}, "layers": 14}, "how_steps_are_given": "Each functional's list is the reaction energy and the barrier (electronic, in eV), and log10 of the rate constant per second at 200, 300 and 400 °C. All are for the bare face, and count from reactants that lie apart, so crowding changes them. A rate is the constant times each reactant's coverage, and a landing's is for one site at its dose's pressure. The bonds and the prefactor are rev-vdW-DF2's, and the prefactor goes with the electronic barrier at 300 °C. The lists of fastest steps rank only scissions, chosen transfers and desorption, and not additions or most other reverse steps, which may be faster.", "cycle": {"simulation": "rev-vdW-DF2's at 400 °C", "outcome": "no growth of TiSi2, with solid TiC favoured", "route": "A closed route for one unit of film, which doesn't run at any useful rate. It's pieced together from the commonest steps in any of that simulation's cycles, with a preference for taking up a co-reactant and for ordinary by-products.", "net": {"reaction": "Ti(CH3)2Cp2(g) + Si2Cl6(g) + 7 H2(g) → TiSi2(s) + 6 C2H4(g) + 6 HCl(g)", "electronic energy, and free energy at 200, 300 and 400 °C with each gas at 1 bar, in eV": {"rev-vdW-DF2": [5.34, 2.87, 2.26, 1.68], "r²SCAN+rVV10": [5.84, 3.36, 2.76, 2.18], "optB88-vdW": [5.84, 3.36, 2.76, 2.18], "RPBE": [3.67, 1.2, 0.59, 0.02]}, "agreement": "The functionals agree on the sign at 300 °C, where they differ by up to 2.17 eV, or 104% of its mean size.", "by_other_methods": {"about": "Enthalpy at 298 K, partly from measurement. The gases and the solid's free atoms are in each method, in Gaussians, with rev-vdW-DF2's vibrations. The atoms condense by their elements' measured enthalpies of sublimation (CRC Handbook, 2000), and a compound forms from its elements in rev-vdW-DF2. It has no spin–orbit coupling, whose lowering of a heavy atom would put deposition further downhill. No rate or simulation uses it. Against the tabulated enthalpies of 12 reductions of gaseous halides and oxides by H₂, the mean absolute error was 0.46 eV (20% of the mean size) in ωB97M-V, 0.55 (23%) in ωB97M(2) and 0.35 (15%) in CCSD(T). So ωB97M-V missed our pass mark (0.5 eV and 15%). On the 26 reactions by which the slabs' methods were checked, the mean absolute error was 0.72 eV (21% of the mean size) in ωB97M-V, 0.85 (25%) in ωB97M(2) and 0.32 (9.4%) in CCSD(T). On the 3 that burn ligands, the mean absolute error was 1.68 eV (2.7% of the mean size) in ωB97M-V, 1.68 (2.7%) in ωB97M(2) and 0.32 (2.1%) in CCSD(T) (on the 1 that gave a value). No scored case had Rh or Ir.", "enthalpy_at_25_°C_eV": {"CCSD(T)": 5.11, "ωB97M-V": 4.87, "ωB97M(2)": 5.25}}}, "doses": [{"dose": "Ti(CH3)2Cp2", "sum": "Ti(CH3)2Cp2(g) → Ti(Cp)* + 11/2 H2(g) + 7 C*", "steps": [{"step": "Ti(CH3)2Cp2(g) → Ti(CH3)2Cp2*", "rev-vdW-DF2": [-1.26, 0.0, 3.7, 3.7, 3.7], "r²SCAN+rVV10": [-1.41, 0.0, 3.7, 3.7, 3.7], "optB88-vdW": [-1.31, 0.0, 3.7, 3.7, 3.7], "RPBE": [0.0, 0.0, -2.2, -2.0, -1.8]}, {"step": "Ti(CH3)2Cp2* → Ti(CH3)Cp2* + CH3*", "note": "Its top isn't a converged saddle, but is held where a learned potential's was.", "rev-vdW-DF2": [-0.61, 0.3, 8.4, 9.0, 9.4], "r²SCAN+rVV10": [-0.84, 0.33, 8.1, 8.7, 9.2], "optB88-vdW": [-0.54, 0.3, 8.4, 9.0, 9.4], "RPBE": [-0.62, 0.7, 4.2, 5.5, 6.5], "log10_prefactor": 11.7}, {"step": "Ti(CH3)Cp2* → TiCp2* + CH3*", "note": "Its lowest proposed path had no saddle. Any further barrier is the height of a pose on that path over the lowest one.", "rev-vdW-DF2": [-1.31, 0.0, 13.0, 13.1, 13.1], "r²SCAN+rVV10": [-1.25, 0.0, 13.0, 13.1, 13.1], "optB88-vdW": [-1.26, 0.0, 13.0, 13.1, 13.1], "RPBE": [-0.68, 0.04, 11.6, 11.7, 11.8], "log10_prefactor": 13.1}, {"step": "TiCp2* → Ti(cyclo[CCHCHCHCH])(Cp)* + H*", "rev-vdW-DF2": [-1.11, 0.25, 11.6, 11.9, 12.0], "r²SCAN+rVV10": [-1.15, 0.25, 11.6, 11.8, 12.0], "optB88-vdW": [-1.01, 0.3, 11.1, 11.4, 11.7], "RPBE": [-0.92, 0.35, 10.6, 11.0, 11.3], "bonds_at_the_saddle": "C–H 1.48 Å", "log10_prefactor": 14.1}, {"step": "Ti(cyclo[CCHCHCHCH])(Cp)* → Ti(Cp)* + cyclo[CCHCHCHCH]*", "rev-vdW-DF2": [0.23, 1.17, 1.3, 3.3, 4.8], "r²SCAN+rVV10": [0.23, 1.14, 1.6, 3.6, 5.0], "optB88-vdW": [0.37, 1.07, 2.2, 4.2, 5.5], "RPBE": [0.43, 1.12, 1.7, 3.7, 5.2], "bonds_at_the_saddle": "Ti–C 2.66 Å", "log10_prefactor": 13.6}, {"step": "cyclo[CCHCHCHCH]* → cyclo[CCCHCHCH]* + H*", "rev-vdW-DF2": [-0.4, 0.26, 11.3, 11.6, 11.8], "r²SCAN+rVV10": [-0.45, 0.28, 11.0, 11.4, 11.7], "optB88-vdW": [-0.4, 0.26, 11.3, 11.6, 11.9], "RPBE": [-0.39, 0.07, 13.0, 13.1, 13.1], "bonds_at_the_saddle": "C–H 1.54 Å", "log10_prefactor": 13.9}, {"step": "cyclo[CCCHCHCH]* → CCHCHCHC*", "rev-vdW-DF2": [0.38, 1.5, -1.7, 1.1, 3.0], "r²SCAN+rVV10": [0.32, 1.6, -2.7, 0.2, 2.3], "optB88-vdW": [0.31, 1.4, -0.6, 2.0, 3.8], "RPBE": [0.23, 1.25, 1.0, 3.3, 4.9], "bonds_at_the_saddle": "C–C 1.97 Å", "log10_prefactor": 14.3}, {"step": "CCHCHCHC* → CHCHCHC* + C*", "rev-vdW-DF2": [-0.29, 1.02, 2.1, 4.0, 5.4], "r²SCAN+rVV10": [-0.24, 1.11, 1.2, 3.2, 4.7], "optB88-vdW": [-0.28, 0.94, 3.0, 4.7, 6.0], "RPBE": [0.06, 1.01, 2.2, 4.1, 5.4], "bonds_at_the_saddle": "C–C 2.16 Å", "log10_prefactor": 13.0}, {"step": "CHCHCHC* → CCHCHC* + H*", "rev-vdW-DF2": [0.05, 0.71, 7.0, 8.0, 8.8], "r²SCAN+rVV10": [-0.16, 0.75, 6.5, 7.7, 8.5], "optB88-vdW": [0.01, 0.76, 6.4, 7.5, 8.4], "RPBE": [-0.06, 0.76, 6.4, 7.6, 8.4], "bonds_at_the_saddle": "C–H 1.63 Å", "log10_prefactor": 14.3}, {"step": "CCHCHC* → CHCHC* + C*", "rev-vdW-DF2": [-0.46, 1.37, -1.1, 1.4, 3.2], "r²SCAN+rVV10": [-0.46, 1.48, -2.2, 0.5, 2.4], "optB88-vdW": [-0.51, 1.33, -0.6, 1.8, 3.5], "RPBE": [-0.29, 1.39, -1.3, 1.2, 3.0], "bonds_at_the_saddle": "C–C 2.14 Å", "log10_prefactor": 13.5}, {"step": "CHCHC* → CHCC* + H*", "rev-vdW-DF2": [0.44, 1.53, -1.4, 1.2, 3.0], "r²SCAN+rVV10": [0.39, 1.6, -2.2, 0.5, 2.4], "optB88-vdW": [0.44, 1.59, -2.0, 0.7, 2.6], "RPBE": [0.52, 1.63, -2.5, 0.3, 2.2], "bonds_at_the_saddle": "C–H 1.34 Å", "log10_prefactor": 14.6}, {"step": "CHCC* → C2* + CH*", "rev-vdW-DF2": [0.15, 1.49, -2.3, 0.4, 2.2], "r²SCAN+rVV10": [0.05, 1.68, -4.3, -1.3, 0.8], "optB88-vdW": [0.21, 1.51, -2.5, 0.2, 2.1], "RPBE": [0.09, 1.6, -3.4, -0.6, 1.4], "bonds_at_the_saddle": "C–C 2.12 Å", "log10_prefactor": 13.5}, {"step": "C2* → 2 C*", "rev-vdW-DF2": [-0.84, 0.88, 4.4, 6.0, 7.1], "r²SCAN+rVV10": [-0.97, 0.98, 3.3, 5.1, 6.4], "optB88-vdW": [-0.97, 0.83, 4.9, 6.4, 7.5], "RPBE": [-0.67, 1.02, 2.9, 4.7, 6.0], "bonds_at_the_saddle": "C–C 1.94 Å", "log10_prefactor": 13.7}, {"step": "CH3* → CH2* + H*", "times": "2", "rev-vdW-DF2": [0.42, 0.92, 4.4, 5.9, 6.9], "r²SCAN+rVV10": [0.42, 1.0, 3.5, 5.1, 6.3], "optB88-vdW": [0.41, 0.94, 4.1, 5.7, 6.7], "RPBE": [0.51, 1.01, 3.4, 5.1, 6.2], "bonds_at_the_saddle": "C–H 1.79 Å", "log10_prefactor": 13.9}, {"step": "CH2* → CH* + H*", "times": "2", "rev-vdW-DF2": [-0.33, 0.75, 6.2, 7.3, 8.2], "r²SCAN+rVV10": [-0.45, 0.84, 5.2, 6.6, 7.5], "optB88-vdW": [-0.29, 0.82, 5.4, 6.8, 7.7], "RPBE": [-0.23, 0.87, 4.9, 6.3, 7.3], "bonds_at_the_saddle": "C–H 1.64 Å", "log10_prefactor": 14.0}, {"step": "CH* → C* + H*", "times": "3", "rev-vdW-DF2": [0.19, 1.5, -1.5, 1.1, 2.9], "r²SCAN+rVV10": [0.19, 1.67, -3.3, -0.5, 1.6], "optB88-vdW": [0.15, 1.51, -1.6, 1.0, 2.8], "RPBE": [0.3, 1.57, -2.3, 0.4, 2.3], "bonds_at_the_saddle": "C–H 1.61 Å", "log10_prefactor": 14.2}, {"step": "2 H* → H2*", "times": "11/2", "note": "Its top is the highest of several saddles.", "rev-vdW-DF2": [0.77, 0.95, 3.6, 5.5, 6.8], "r²SCAN+rVV10": [0.99, 1.16, 1.5, 3.7, 5.3], "optB88-vdW": [0.72, 0.92, 4.0, 5.9, 7.1], "RPBE": [0.57, 0.84, 4.9, 6.5, 7.7], "bonds_at_the_saddle": "H–H 0.77 Å", "log10_prefactor": 13.9}, {"step": "H2* → H2(g)", "times": "11/2", "rev-vdW-DF2": [0.05, 0.05, 11.1, 11.0, 11.0], "r²SCAN+rVV10": [0.04, 0.04, 11.2, 11.1, 11.0], "optB88-vdW": [0.06, 0.06, 11.0, 10.9, 10.9], "RPBE": [-0.01, 0.0, 11.7, 11.5, 11.4], "log10_prefactor": 11.5}]}, {"dose": "Si2Cl6", "sum": "Si2Cl6(g) → 6 Cl* + 2 Si*", "steps": [{"step": "Si2Cl6(g) → Si2Cl6*", "rev-vdW-DF2": [-0.48, 0.0, 4.7, 4.4, 4.0], "r²SCAN+rVV10": [-0.49, 0.0, 4.7, 4.5, 4.1], "optB88-vdW": [-0.64, 0.0, 4.7, 4.7, 4.6], "RPBE": [0.4, 0.4, -4.2, -3.2, -2.5]}, {"step": "Si2Cl6* → SiCl2SiCl3* + Cl*", "rev-vdW-DF2": [-1.21, 0.42, 8.0, 8.8, 9.3], "r²SCAN+rVV10": [-1.3, 0.58, 6.3, 7.4, 8.1], "optB88-vdW": [-1.14, 0.5, 7.2, 8.1, 8.8], "RPBE": [-0.65, 0.9, 3.0, 4.6, 5.8], "bonds_at_the_saddle": "Si–Cl 2.29 Å", "log10_prefactor": 12.5}, {"step": "SiCl2SiCl3* → SiCl3* + SiCl2*", "rev-vdW-DF2": [-0.61, 0.55, 6.9, 7.9, 8.6], "r²SCAN+rVV10": [-0.71, 0.75, 4.9, 6.2, 7.2], "optB88-vdW": [-0.51, 0.65, 5.9, 7.1, 8.0], "RPBE": [-0.48, 0.75, 4.8, 6.2, 7.2], "bonds_at_the_saddle": "Si–Si 2.71 Å", "log10_prefactor": 12.8}, {"step": "SiCl3* → SiCl2* + Cl*", "rev-vdW-DF2": [-0.6, 0.35, 8.8, 9.5, 9.9], "r²SCAN+rVV10": [-0.65, 0.55, 6.8, 7.8, 8.5], "optB88-vdW": [-0.5, 0.42, 8.1, 8.8, 9.4], "RPBE": [-0.47, 0.42, 8.1, 8.9, 9.4], "bonds_at_the_saddle": "Cl–Si 2.39 Å", "log10_prefactor": 12.6}, {"step": "SiCl2* → SiCl* + Cl*", "times": "2", "rev-vdW-DF2": [-0.72, 0.4, 8.2, 9.0, 9.5], "r²SCAN+rVV10": [-0.73, 0.6, 6.2, 7.3, 8.0], "optB88-vdW": [-0.6, 0.45, 7.7, 8.5, 9.1], "RPBE": [-0.56, 0.66, 5.4, 6.7, 7.5], "bonds_at_the_saddle": "Si–Cl 2.38 Å", "log10_prefactor": 12.5}, {"step": "SiCl* → Cl* + Si*", "times": "2", "rev-vdW-DF2": [-0.18, 0.71, 5.0, 6.3, 7.2], "r²SCAN+rVV10": [-0.22, 0.82, 3.9, 5.4, 6.4], "optB88-vdW": [-0.23, 4.7, 6.0, 7.0], "RPBE": [0.05, 0.78, 4.3, 5.7, 6.7], "bonds_at_the_saddle": "Si–Cl 2.57 Å", "log10_prefactor": 12.6}]}, {"dose": "H2", "sum": "Ti(Cp)* + 25/2 H2(g) + 6 Cl* + 2 Si* + 7 C* → TiSi2(s) + 6 C2H4(g) + 6 HCl(g)", "steps": [{"step": "Ti(Cp)* → Ti(cyclo[CCHCHCHCH])* + H*", "rev-vdW-DF2": [0.31, 2.03, -7.3, -3.8, -1.4], "r²SCAN+rVV10": [0.26, 2.1, -8.0, -4.4, -1.9], "optB88-vdW": [0.38, 2.15, -8.5, -4.8, -2.2], "RPBE": [0.7, 2.28, -10.0, -6.1, -3.3], "bonds_at_the_saddle": "C–H 1.65 Å", "log10_prefactor": 14.0}, {"step": "Ti(cyclo[CCHCHCHCH])* → Ti* + cyclo[CCHCHCHCH]*", "rev-vdW-DF2": [1.42, 2.31, -10.9, -6.7, -3.7], "r²SCAN+rVV10": [1.44, 2.4, -11.9, -7.4, -4.3], "optB88-vdW": [1.49, 2.24, -10.2, -6.1, -3.2], "RPBE": [1.65, 2.0, -7.6, -4.0, -1.4], "bonds_at_the_saddle": "Ti–C 3.13 Å", "log10_prefactor": 13.6}, {"step": "cyclo[CCHCHCHCH]* → cyclo[CCCHCHCH]* + H*", "values": "as above"}, {"step": "cyclo[CCCHCHCH]* → CCHCHCHC*", "values": "as above"}, {"step": "CCHCHCHC* → CHCHCHC* + C*", "values": "as above"}, {"step": "CHCHCHC* → CCHCHC* + H*", "values": "as above"}, {"step": "CCHCHC* → CHCHC* + C*", "values": "as above"}, {"step": "CHCHC* → CHCC* + H*", "values": "as above"}, {"step": "CHCC* → C2* + CH*", "values": "as above"}, {"step": "H2(g) → H2*", "times": "25/2", "rev-vdW-DF2": [-0.05, 0.0, 5.8, 5.7, 5.7], "r²SCAN+rVV10": [-0.04, 0.0, 5.8, 5.7, 5.7], "optB88-vdW": [-0.06, 0.0, 5.8, 5.7, 5.7], "RPBE": [0.01, 0.01, 5.8, 5.7, 5.7]}, {"step": "H2* → 2 H*", "times": "25/2", "note": "Its top is the highest of several saddles.", "rev-vdW-DF2": [-0.77, 0.18, 8.2, 8.5, 8.7], "r²SCAN+rVV10": [-0.99, 0.16, 8.4, 8.7, 8.9], "optB88-vdW": [-0.72, 0.2, 8.0, 8.4, 8.6], "RPBE": [-0.57, 0.27, 7.2, 7.7, 8.1], "bonds_at_the_saddle": "H–H 0.77 Å", "log10_prefactor": 10.1}, {"step": "C2* + H* → CHC*", "rev-vdW-DF2": [-0.37, 0.89, 4.1, 5.8, 6.9], "r²SCAN+rVV10": [-0.26, 1.03, 2.7, 4.5, 5.9], "optB88-vdW": [-0.4, 0.88, 4.2, 5.8, 6.9], "RPBE": [-0.35, 0.99, 3.0, 4.9, 6.1], "bonds_at_the_saddle": "C–H 1.50 Å", "log10_prefactor": 13.6}, {"step": "Cl* + H* → HCl*", "times": "6", "rev-vdW-DF2": [1.66, 1.71, -4.5, -1.3, 0.9], "r²SCAN+rVV10": [1.87, 1.92, -6.7, -3.1, -0.7], "optB88-vdW": [1.63, 1.7, -4.3, -1.2, 1.0], "RPBE": [1.31, 1.49, -2.0, 0.7, 2.6], "bonds_at_the_saddle": "Cl–H 1.43 Å", "log10_prefactor": 13.7}, {"step": "HCl* → HCl(g)", "times": "6", "rev-vdW-DF2": [0.25, 0.25, 11.9, 12.2, 12.4], "r²SCAN+rVV10": [0.24, 0.24, 11.9, 12.2, 12.4], "optB88-vdW": [0.28, 0.28, 11.5, 11.9, 12.2], "RPBE": [0.01, 0.01, 13.0, 13.1, 13.1], "log10_prefactor": 14.4}, {"step": "C* + H* → CH*", "times": "4", "rev-vdW-DF2": [-0.19, 1.31, -0.4, 2.0, 3.7], "r²SCAN+rVV10": [-0.19, 1.48, -2.2, 0.5, 2.4], "optB88-vdW": [-0.15, 1.36, -0.9, 1.6, 3.3], "RPBE": [-0.3, 1.27, 0.0, 2.3, 3.9], "bonds_at_the_saddle": "C–H 1.61 Å", "log10_prefactor": 13.5}, {"step": "CH* + C* → CHC*", "times": "5", "rev-vdW-DF2": [0.67, 1.46, -2.6, 0.1, 2.0], "r²SCAN+rVV10": [0.9, 1.62, -4.4, -1.4, 0.7], "optB88-vdW": [0.71, 1.52, -3.3, -0.5, 1.5], "RPBE": [0.62, 1.4, -2.0, 0.6, 2.4], "bonds_at_the_saddle": "C–C 1.98 Å", "log10_prefactor": 12.9}, {"step": "CHC* + H* → C2H2*", "times": "6", "rev-vdW-DF2": [-0.1, 0.41, 8.8, 9.5, 10.0], "r²SCAN+rVV10": [-0.15, 0.45, 8.3, 9.1, 9.7], "optB88-vdW": [-0.12, 0.44, 8.4, 9.2, 9.7], "RPBE": [-0.25, 0.41, 8.7, 9.5, 10.0], "bonds_at_the_saddle": "C–H 1.56 Å", "log10_prefactor": 13.1}, {"step": "C2H2* + H* → CH2CH*", "times": "6", "rev-vdW-DF2": [-0.15, 0.59, 7.4, 8.4, 9.1], "r²SCAN+rVV10": [-0.08, 0.7, 6.2, 7.4, 8.3], "optB88-vdW": [-0.19, 0.65, 6.8, 7.9, 8.7], "RPBE": [-0.23, 0.67, 6.5, 7.7, 8.5], "bonds_at_the_saddle": "C–H 1.62 Å", "log10_prefactor": 13.6}, {"step": "CH2CH* + H* → C2H4*", "times": "6", "rev-vdW-DF2": [0.06, 0.88, 4.0, 5.6, 6.6], "r²SCAN+rVV10": [0.03, 0.93, 3.5, 5.1, 6.2], "optB88-vdW": [0.07, 0.98, 3.0, 4.7, 5.9], "RPBE": [-0.07, 0.98, 3.0, 4.7, 5.9], "bonds_at_the_saddle": "C–H 1.60 Å", "log10_prefactor": 13.3}, {"step": "C2H4* → C2H4(g)", "times": "6", "rev-vdW-DF2": [1.18, 1.18, 4.8, 6.9, 8.3], "r²SCAN+rVV10": [1.41, 1.41, 2.4, 4.9, 6.6], "optB88-vdW": [1.13, 1.13, 5.4, 7.4, 8.7], "RPBE": [0.52, 0.52, 11.9, 12.7, 13.1], "log10_prefactor": 17.3}, {"step": "Ti* → Ti(s)", "reaction_energy_eV": {"rev-vdW-DF2": 0.47, "r²SCAN+rVV10": 0.6, "optB88-vdW": 0.43, "RPBE": 0.49}}, {"step": "1/2 Ti(s) + Si* → 1/2 TiSi2(s)", "times": "2", "reaction_energy_eV": {"rev-vdW-DF2": -0.81, "r²SCAN+rVV10": -0.82, "optB88-vdW": -0.71, "RPBE": -0.78}}]}]}, "competing_reactions": {"fastest_steps_of_each_reactant_and_ligand": {"Ti(CH3)2Cp2*": [{"step": "Ti(CH3)2Cp2* → Ti(CH3)Cp2* + CH3*", "values": "as above"}, {"step": "Ti(CH3)2Cp2* → Ti(CH3)2Cp2(g)", "rev-vdW-DF2": [1.26, 1.26, 5.5, 7.7, 9.2], "r²SCAN+rVV10": [1.41, 1.41, 3.9, 6.3, 8.0], "optB88-vdW": [1.31, 1.31, 5.0, 7.3, 8.8], "RPBE": [0.0, 0.0, 13.0, 13.1, 13.1], "log10_prefactor": 18.8}, {"step": "Ti(CH3)2Cp2* → Ti(CH2)(CH3)Cp2* + H*", "rev-vdW-DF2": [-0.45, 1.24, 1.4, 3.4, 4.8], "r²SCAN+rVV10": [-0.49, 1.32, 0.5, 2.6, 4.2], "optB88-vdW": [-0.46, 1.29, 0.8, 2.9, 4.4], "RPBE": [-0.16, 1.49, -1.3, 1.1, 2.9], "bonds_at_the_saddle": "C–H 1.62 Å", "log10_prefactor": 14.3}], "Si2Cl6*": [{"step": "Si2Cl6* → Si2Cl6(g)", "rev-vdW-DF2": [0.48, 0.48, 12.6, 13.1, 13.1], "r²SCAN+rVV10": [0.49, 0.49, 12.5, 13.1, 13.1], "optB88-vdW": [0.64, 0.64, 10.9, 11.9, 12.5], "RPBE": [-0.4, 0.0, 13.0, 13.1, 13.1], "log10_prefactor": 17.3}, {"step": "Si2Cl6* → SiCl2SiCl3* + Cl*", "values": "as above"}, {"step": "Si2Cl6* → 2 SiCl3*", "note": "Its top isn't a converged saddle, but is held where a learned potential's was. In DFT further bonds parted beyond its top.", "rev-vdW-DF2": [-1.22, 4.3, 5.6, 6.6], "r²SCAN+rVV10": [-1.37, 0.84, 3.2, 4.7, 5.8], "optB88-vdW": [-1.15, 0.82, 3.5, 5.0, 6.0], "RPBE": [-0.66, 1.35, -2.2, 0.3, 2.0], "log10_prefactor": 12.2}], "H2*": [{"step": "H2* → H2(g)", "values": "as above"}, {"step": "H2* → 2 H*", "values": "as above"}], "CH3*": [{"step": "CH3* → CH2* + H*", "values": "as above"}, {"step": "CH3* → CH3(g)", "rev-vdW-DF2": [2.7, 2.7, -11.0, -6.2, -2.9], "r²SCAN+rVV10": [2.68, 2.68, -10.7, -6.0, -2.7], "optB88-vdW": [2.64, 2.64, -10.3, -5.7, -2.4], "RPBE": [2.16, 2.16, -5.2, -1.4, 1.2], "log10_prefactor": 17.6}], "(Cp)*": [{"step": "(Cp)* → cyclo[CCHCHCHCH]* + H*", "rev-vdW-DF2": [-0.24, 0.86, 5.6, 7.0, 7.9], "r²SCAN+rVV10": [-0.32, 0.94, 4.7, 6.2, 7.3], "optB88-vdW": [-0.09, 0.89, 5.3, 6.7, 7.7], "RPBE": [0.19, 0.8, 6.3, 7.5, 8.4], "bonds_at_the_saddle": "C–H 1.65 Å", "log10_prefactor": 14.5}, {"step": "(Cp)* → CHCHCHCHCH*", "rev-vdW-DF2": [-0.21, 0.87, 4.2, 5.6, 6.6], "r²SCAN+rVV10": [-0.2, 0.88, 4.1, 5.5, 6.5], "optB88-vdW": [-0.12, 0.97, 3.1, 4.7, 5.9], "RPBE": [0.16, 1.16, 1.1, 3.1, 4.4], "bonds_at_the_saddle": "C–C 2.21 Å", "log10_prefactor": 13.3}]}, "the_precursor_alone": {"about": "One dose and purge of the precursor on the clean face at 400 °C, in rev-vdW-DF2's simulation.", "gases_given_off_less_taken_up_per_nm2": {"H2(g)": 3.4, "Ti(CH3)2Cp2(g)": -0.66}, "left_on_each_nm2": {"Si*": 3.8, "C*": 2.3, "CHCC*": 0.72, "Ti(Cp)*": 0.49, "Ti(cyclo[CCHCHCHCH])*": 0.18, "C2*": 0.088}, "one_of_its_routes": "Ti(CH3)2Cp2(g) → Ti(Cp)* + CHCC* + 5 H2(g) + 4 C*", "steps": [{"step": "Ti(CH3)2Cp2(g) → Ti(CH3)2Cp2*", "values": "as above"}, {"step": "Ti(CH3)2Cp2* → Ti(CH3)Cp2* + CH3*", "values": "as above"}, {"step": "Ti(CH3)Cp2* → TiCp2* + CH3*", "values": "as above"}, {"step": "TiCp2* → Ti(cyclo[CCHCHCHCH])(Cp)* + H*", "values": "as above"}, {"step": "Ti(cyclo[CCHCHCHCH])(Cp)* → Ti(Cp)* + cyclo[CCHCHCHCH]*", "values": "as above"}, {"step": "cyclo[CCHCHCHCH]* → cyclo[CCCHCHCH]* + H*", "values": "as above"}, {"step": "cyclo[CCCHCHCH]* → CCHCHCHC*", "values": "as above"}, {"step": "CCHCHCHC* → CHCHCHC* + C*", "values": "as above"}, {"step": "CHCHCHC* → CCHCHC* + H*", "values": "as above"}, {"step": "CCHCHC* → CHCHC* + C*", "values": "as above"}, {"step": "CHCHC* → CHCC* + H*", "values": "as above"}, {"step": "CH3* → CH2* + H*", "times": "2", "values": "as above"}, {"step": "CH2* → CH* + H*", "times": "2", "values": "as above"}, {"step": "CH* → C* + H*", "times": "2", "values": "as above"}, {"step": "2 H* → H2*", "times": "5", "values": "as above"}, {"step": "H2* → H2(g)", "times": "5", "values": "as above"}]}, "by_thermodynamics": {"about": "Each reactant's most favourable overall reaction by itself or with the film, whatever its rate, among the calculated solids and this network's gases, by rev-vdW-DF2's free energy at 300 °C.", "Ti(CH3)2Cp2": {"reaction": "11/3 TiSi2(s) + Ti(CH3)2Cp2(g) → 22/3 SiC(s) + 14/3 TiC(s) + 8 H2(g)", "electronic energy, and free energy at 200, 300 and 400 °C with each gas at 1 bar, in eV": {"rev-vdW-DF2": [-6.19, -11.1, -11.76, -12.43], "r²SCAN+rVV10": [-6.89, -11.8, -12.46, -13.13], "optB88-vdW": [-7.34, -12.25, -12.91, -13.58], "RPBE": [-2.27, -7.18, -7.84, -8.51]}, "agreement": "The functionals agree on the sign at 300 °C, where they differ by up to 5.07 eV, or 45% of its mean size."}, "Si2Cl6": {"reaction": "3/2 TiSi2(s) + Si2Cl6(g) → 5 Si(s) + 3/2 TiCl4(g)", "electronic energy, and free energy at 200, 300 and 400 °C with each gas at 1 bar, in eV": {"rev-vdW-DF2": [-0.51, -0.89, -0.96, -1.03], "r²SCAN+rVV10": [-0.49, -0.87, -0.95, -1.02], "optB88-vdW": [-1.12, -1.5, -1.57, -1.64], "RPBE": [-0.65, -1.03, -1.1, -1.17]}, "agreement": "The functionals agree on the sign at 300 °C, where they differ by up to 0.62 eV, or 54% of its mean size."}, "H2": "none"}, "decomposition_in_the_gas": {"method": "Single points in Gaussian bases in our DFT code, on PBE0-D3(BJ) structures, for the single steps that a search with the learned potential OrbMol-v2 found likeliest. Saddles have transition-state theory's rates, and bonds that break without one a ceiling, from rejoining at every collision. The rates are for 10 Pa of the vapour in 100 Pa of N2, and are forward ones alone, so less is lost where the products rejoin. Surfaces, chains and routes of several steps aren't counted, and can be far faster. Against 5 measured rates of silanes' and aluminium alkyls' eliminations at high pressure, the rates were off by a mean factor of 18.1 in ωB97M-V, 19.8 in PBE0-D3(BJ) and 86.0 in r²SCAN-D4. As free-energy barriers, in ωB97M-V, 8 differences between them of over 0.2 eV (0.68 on average) were 29% off, and 100% had the right sign. So ωB97M-V missed our pass mark (tenfold, with differences under 50% off and 85% right in sign). No transition metal's rate was checked, nor the slowing at low pressure. These rates aren't in the simulation.", "Ti(CH3)2Cp2": {"fastest_at_400_°C": "Ti(CH3)2Cp2 → Ti(CH3)Cp2 + CH3", "log10 of a ceiling on the calculated channels' forward rate per second at 200, 300 and 400 °C": {"ωB97M-V": [1.0, 4.1, 6.0], "PBE0-D3(BJ)": [1.0, 4.1, 6.0], "r²SCAN-D4": [0.5, 3.6, 5.8], "ωB97M(2)": [-0.6, 2.1, 4.5], "CCSD(T)": [-0.4, 2.2, 4.4]}}, "Si2Cl6": {"fastest_at_400_°C": "Si2Cl6 → SiCl4 + SiCl2", "log10 of the calculated channels' forward rate per second at 200, 300 and 400 °C": {"ωB97M-V": [-7.2, -3.5, -1.0], "PBE0-D3(BJ)": [-7.7, -3.9, -1.3], "r²SCAN-D4": [-7.7, -4.0, -1.3], "ωB97M(2)": [-8.3, -4.4, -1.7], "CCSD(T)": [-8.8, -4.8, -2.1]}}, "H2": {"fastest_at_400_°C": "H2 → 2 H", "log10 of a ceiling on the calculated channels' forward rate per second at 200, 300 and 400 °C": {"ωB97M-V": [-39.8, -31.6, -25.8], "PBE0-D3(BJ)": [-38.0, -30.1, -24.5], "r²SCAN-D4": [-39.4, -31.3, -25.6], "ωB97M(2)": [-39.8, -31.6, -25.8], "CCSD(T)": [-40.2, -31.9, -26.1]}}}}, "simulated_growth": {"about": "Simulated every 25 °C. Growth is the metal's atoms a nm² in the last cycle, and counts from 0.15. It's unlimited, as in chemical vapour deposition, if it's over 30 or if a dose of the precursor by itself still deposits over a quarter as much after 200 to 1,900 s of it, on the shared steps, which lack any traps or routes that this cycle's add. That deposit may then still be changing, by tenfold or more. What one reactant deposits otherwise is named at about that share, and etching is a net loss of the metal. Such rates assume an endless supply of gas. Self-limited growth needn't be saturated, since the cycle may clear the residues that stop a reactant by itself. A window is where growth is self-limited, the metal's share of the deposit is within 9 at.% of the film's, the precursor doesn't go on depositing with its residues, and no foreign solid is named. One is named only if it's favoured at the end of every dose (in unlimited growth, of the precursor's), among the elements and the incomplete set of compounds, nearly all binary, that were calculated. The face also has to hold over one atom a nm² of each of its foreign elements, even if only in whole ligands, so a solid may be favoured within a window too. Of several, the one that gains most for each of its atoms is named, though another may be more stable. All four functionals put every checked deposition from a halide, a carbonyl or RuO4 too far uphill, by about half of its enthalpy's mean size, so a lack of growth, or etching, may be false even where they agree.", "doubt": "The precursor's carbon has no sink in the model's main runs, so any that stays shuts the face, and limits the growth by assumption. A lack of deposition by the precursor alone, or a window's upper end, is therefore no sign that it's stable. In the other limit, if its carbon can also become graphite with no barrier, which may be too easy, the precursor alone first goes on depositing at 500 °C in rev-vdW-DF2. Only bare C atoms and chains become graphite, so any other fragments can jam the face, and delay that by over 100 K.", "rev-vdW-DF2": {"outcomes": {"50 to 650 °C": "no growth of TiSi2, with solid TiC favoured"}, "°C": [100, 150, 200, 250, 300, 350, 400], "Ti in a cycle": [0, 0, 0, 0, 0, 0, 0.0077], "Si in a cycle": [0, 0, 0, 0, 0, 0, 0], "Ti from the precursor alone, with no sink for its carbon": [0, 0, 0, 0, 0, 0, 0], "Ti from the precursor alone, if its residues can form solids, and its carbon graphite, with no barrier": [0, 0, 0, 0, 0, 0, 0], "C left in broken ligands by its first dose": [8.0, 7.7, 7.4, 7.1, 6.7, 5.4, 5.5], "at_400_°C_where_the_cycles_give_no_growth": {"left_on_each_nm2": {"Si*": 3.8, "Ti(Cp)*": 1.0, "Ti(cyclo[CCHCHCHCH])*": 0.73, "C*": 0.55}, "most_limiting_step": "Ti(cyclo[CCHCHCHCH])* → Ti* + cyclo[CCHCHCHCH]*, in the dose and purge of Si2Cl6. Its barrier on the bare face is 2.31 eV. Made ten times faster both ways, it raises the growth a few cycles later from 0.0078 to 0.055, the most of 20 tried that pile up no residue. Over the last 20 of 200 more cycles the mean growth is 0.017 with that haste, and 0.0082 without. It makes a bare adatom, which real growth may not need."}}, "r²SCAN+rVV10": {"outcomes": {"50 to 425 °C": "no growth of TiSi2, with solid SiC favoured", "450 to 650 °C": "no growth of TiSi2, with solid TiC favoured"}, "°C": [100, 150, 200, 250, 300, 350, 400], "Ti in a cycle": [0, 0, 0, 0, 0, 0, 0], "Si in a cycle": [0, 0, 0, 0, 0, 0, 0], "Ti from the precursor alone, with no sink for its carbon": [0, 0, 0, 0, 0, 0, 0], "Ti from the precursor alone, if its residues can form solids, and its carbon graphite, with no barrier": [0, 0, 0, 0, 0, 0, 0], "still_changing_in_the_last_cycle": "450 °C", "C left in broken ligands by its first dose": [8.5, 8.1, 7.7, 7.4, 6.9, 5.8, 5.3], "at_400_°C_where_the_cycles_give_no_growth": {"left_on_each_nm2": {"Si*": 3.8, "Ti(Cp)*": 2.2, "Ti(cyclo[CCHCHCHCH])*": 0.63, "C*": 0.083}, "most_limiting_step": "Ti(cyclo[CCHCHCHCH])* → Ti* + cyclo[CCHCHCHCH]*, in the dose and purge of Si2Cl6. Its barrier on the bare face is 2.40 eV. Made ten times faster both ways, it raises the growth a few cycles later from 0.0017 to 0.014, the most of 16 tried that pile up no residue. Over the last 20 of 200 more cycles the mean growth is 0.0093 with that haste, and 0.0017 without. It makes a bare adatom, which real growth may not need."}}, "optB88-vdW": {"outcomes": {"50 to 400 °C": "no growth of TiSi2, with solid SiC favoured", "425 °C": "no growth of TiSi2, with solid TiC favoured", "450 to 500 °C": "no growth of TiSi2, with solid SiC favoured", "525 to 650 °C": "no growth of TiSi2, with solid TiC favoured"}, "°C": [100, 150, 200, 250, 300, 350, 400], "Ti in a cycle": [0, 0, 0, 0, 0, 0, 0.013], "Si in a cycle": [0, 0, 0, 0, 0, 0, 0], "Ti from the precursor alone, with no sink for its carbon": [0, 0, 0, 0, 0, 0, 0], "Ti from the precursor alone, if its residues can form solids, and its carbon graphite, with no barrier": [0, 0, 0, 0, 0, 0, 0.0095], "still_changing_in_the_last_cycle": "425 °C", "C left in broken ligands by its first dose": [8.3, 8.1, 7.8, 7.2, 6.2, 4.9, 4.7], "at_400_°C_where_the_cycles_give_no_growth": {"left_on_each_nm2": {"Si*": 4.0, "C*": 1.5, "Ti(Cp)*": 1.2, "Ti(cyclo[CCHCHCHCH])*": 0.4}, "most_limiting_step": "None was confirmed. Making Ti(cyclo[CCHCHCHCH])* → Ti* + cyclo[CCHCHCHCH]* ten times faster both ways raises the growth a few cycles later from 0.013 to 0.061, the most of 22 tried that pile up no residue, but that gain fades. Over the last 20 of 200 more cycles the mean growth is 0.015 with that haste, and 0.011 without. No other step was followed so long."}}, "RPBE": {"outcomes": {"50 to 650 °C": "no growth of TiSi2"}, "°C": [100, 150, 200, 250, 300, 350, 400], "Ti in a cycle": [0, 0, 0, 0, 0, 0, 0], "Si in a cycle": [0, 0, 0, 0, 0, 0, 0], "Ti from the precursor alone, with no sink for its carbon": [0, 0, 0, 0, 0, 0, 0], "Ti from the precursor alone, if its residues can form solids, and its carbon graphite, with no barrier": [0, 0, 0, 0, 0, 0, 0], "C left in broken ligands by its first dose": [0, 0, 0, 0, 0, 0, 0], "at_400_°C_where_the_cycles_give_no_growth": {"left_on_each_nm2": {"Si*": 3.8}, "most_limiting_step": "None was confirmed. Making Ti(Cp)* → Ti* + (Cp)* ten times faster both ways raises the growth a few cycles later from 7.6e-08 to 3e-07, the most of 22 tried that pile up no residue, but that gain fades. Over the last 20 of 200 more cycles the mean growth is 9.7e-08 with that haste, and 9.7e-08 without. No other step was followed so long."}}, "rev-vdW-DF2, if every adsorbate crowds every other": {"50 to 75 °C": "no growth of TiSi2, with solid SiC favoured", "100 to 250 °C": "no growth of TiSi2, with solid C favoured", "275 °C": "no growth of TiSi2, with solid TiC favoured", "300 °C": "no growth of TiSi2, with solid C favoured", "325 to 650 °C": "no growth of TiSi2, with solid TiC favoured"}, "rev-vdW-DF2, if a metal atom can join or leave the film with one halogen, as at a kink": {"50 to 650 °C": "no growth of TiSi2, with solid TiC favoured"}}, "one_simulated_cycle": {"about": "Cycle 100 of rev-vdW-DF2's simulation at 400 °C, on each nm². Only the largest amounts are given.", "doses": [{"dose": "Ti(CH3)2Cp2", "gases_given_off_less_taken_up": {"H2(g)": 0.2, "Ti(CH3)2Cp2(g)": -0.011}, "left_after_its_purge": {"Si*": 3.8, "Ti(cyclo[CCHCHCHCH])*": 1.0, "Ti(Cp)*": 0.77, "C*": 0.63}, "change_in_solids": {}}, {"dose": "Si2Cl6", "gases_given_off_less_taken_up": {"H2(g)": 0.19}, "left_after_its_purge": {"Si*": 3.8, "Ti(cyclo[CCHCHCHCH])*": 1.4, "C*": 0.65, "Ti(Cp)*": 0.4}, "change_in_solids": {}}, {"dose": "H2", "gases_given_off_less_taken_up": {"H2(g)": -0.43, "C2H4(g)": 0.058}, "left_after_its_purge": {"Si*": 3.8, "Ti(Cp)*": 1.0, "Ti(cyclo[CCHCHCHCH])*": 0.73, "C*": 0.55}, "change_in_solids": {}}], "atoms_still_piling_up_in_each_cycle": {"H": 0.014, "C": 0.011}}, "simulated_window_up_to_400_°C": {"rev-vdW-DF2": "none", "r²SCAN+rVV10": "none", "optB88-vdW": "none", "RPBE": "none", "agreement": "No functional has one.", "rev-vdW-DF2, if every adsorbate crowds every other": "none", "rev-vdW-DF2, if a metal atom can join or leave the film with one halogen, as at a kink": "none"}}